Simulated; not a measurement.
{"formula": "YRhIn", "space_group": "P-62m", "property": "electric field gradients and quadrupole couplings", "method": {"name": "r²SCAN", "program": "dft", "known_error": "In our tests on 74 crystals, 83 quadrupole couplings of various elements lay typically 10% from the measured ones, and within 25% four times in five, though small ones can be far off."}, "notes": ["The gradients are for atoms at rest. Vzz is the tensor's principal value of largest size. A coupling is the size of eQVzz/h, for the isotope's tabulated quadrupole moment Q (Stone, IAEA, INDC(NDS)-0833, 2021). A site's number counts its element's sites in the structure's order.", "Spin–orbit coupling is left out, which can move the gradients at and beside In. In our tests it moved some heavy elements' by next to nothing, and Bi's in Bi₂Se₃ by over half.", "The remaining notes are on the crystal's structure and ground state.", "A real form can lie above another if it is made at high pressure or temperature. DFT can also misrank two forms, as r²SCAN puts rutile above anatase, and hcp Co above bcc."], "caution": "Some of these results are doubtful; see the notes after them.", "values": {"sites": {"Y": {"Vzz_1e21_V_per_m2": -2.17, "asymmetry": 0.19}, "Rh1": {"Vzz_1e21_V_per_m2": 5.26, "asymmetry": 0.0}, "Rh2": {"Vzz_1e21_V_per_m2": 11.2, "asymmetry": 0.0}, "In": {"Vzz_1e21_V_per_m2": -2.47, "asymmetry": 0.46, "Vzz_axis": "at right angles to c", "isotope": "115In", "quadrupole_coupling_size_MHz": 46.0, "highest_NQR_line_MHz": 7.53}}}, "structure": {"cell": {"a": 7.499, "c": 3.902}, "sites": [["Y", "3f", 0.4073, 0, 0], ["Rh", "1a", 0, 0, 0], ["Rh", "2d", "1/3", "2/3", 0.5], ["In", "3g", 0.744, 0, 0.5]], "relaxed_in": "r²SCAN", "starting_structure": "a calculated one from the Materials Project"}, "ground_state": {"method": "r²SCAN", "program": "dft", "energy_above_hull_meV_per_atom": 6, "magnetic_order": "none"}, "notes_on_the_results": {"notes": ["By Löwdin's projections, In's p orbital along the axis of Vzz holds 0.74 electrons, and the two across it 0.76 each on average. These counts move charge from anions to cations, so they compare only between sites with like neighbours, and to about 0.03 electron. So small an imbalance says little about the gradient.", "At Y, Rh1 and Rh2, a coarser mesh of k-points may change the gradient by up to a quarter, or by 0.04 × 10²¹ V/m² where it is small.", "The remaining notes are on the crystal's structure and ground state.", "The crystal lies 6 meV per atom above another structure of this formula, one built by analogy with a form of LuRhIn, in space group Pnma."]}, "run_times": {"this_property": ["r²SCAN single point with electric field gradients (9 atoms, 2,541 k-points): 22 s on 16 vCPUs (Intel Xeon).", "r²SCAN single point with electric field gradients (9 atoms, 1,296 k-points): 24 s on 4 vCPUs (AMD EPYC).", "r²SCAN single point (9 atoms, 637 k-points): 18 s on 4 vCPUs (AMD EPYC).", "Together these used 8.7 vCPU-minutes."]}}